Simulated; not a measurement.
{"series": "A radical breaks one of a surface atom's bonds (the etchant: H; the surface: Ge(100)-(2×1), with one X on each dimer atom; the site: 1; the bond: to *GeX (a dimer bond); the atom's end groups: X; the atom's bonds to the solid: 3; the atom that the radical attacks: the reacting one)", "what_changes": "the halogen X", "about": "These values are gathered from the members' own records, and the series may have further members that aren't given here. A pair of members is compared in the methods that have both. The methods disagree on it if two put it in opposite orders, each by more than any stated margin, and it's otherwise too close to tell if one is within that margin. Signs are counted likewise. A percentage is null where the mean size is within the margin. Agreement between methods doesn't show that they're right.", "quantities": [{"quantity": "the reaction energy, in eV", "methods_and_checks": [{"for": ["F"], "about": "Plane-wave PAW DFT on slabs in VASP 6.6.1, with no zero-point terms. A learned potential proposed the structures, r²SCAN+rVV10 converged them, and any other method is a single point on those. For five abstractions of H from silanes and germane by H or Br atoms in the gas, whose measured activation energies are 0.03 to 0.22 eV, r²SCAN+rVV10 and HSE06-D3(BJ) gave no barrier, and CCSD(T) on r²SCAN+rVV10's paths was 67% too low, so all missed our mark. The highest step of one atom's removal didn't predict the measured activation energies of eight whole etches of Si and SiO₂, and missed our mark. Three of those, all by halogens or their atoms, had a stage for which no path to a stable product was found, and the other five were off by 0.8 eV on average (about 80%). These checks, and any counts of repeated searches, are from calculations in our DFT code, another code. The quickest 26 of 28 steps that were searched afresh in both codes had the same sort of outcome, though in one a search found only a part of the path. Their r²SCAN+rVV10 barriers and other energies differed by a mean 0.018 eV (under 2%), and by at most 0.05 eV but for two reaction energies (0.13 and 0.28 eV), whose searches probably found different products. The other 2 weren't compared. RPBE has no dispersion term, so can put a state that dispersion binds, as it does a large adsorbed molecule, far too high. The methods' agreement is therefore also counted without it. A value “on a cluster” is a hybrid's on the slab, corrected to the named method on a cluster that is cut from it, and so isn't independent of that hybrid's."}, {"for": ["Br"], "about": "Plane-wave PAW DFT on slabs in VASP 6.6.1, with no zero-point terms. A learned potential proposed the structures, r²SCAN+rVV10 converged them, and any other method is a single point on those. For five abstractions of H from silanes and germane by H or Br atoms in the gas, whose measured activation energies are 0.03 to 0.22 eV, r²SCAN+rVV10 and HSE06-D3(BJ) gave no barrier, and CCSD(T) on r²SCAN+rVV10's paths was 67% too low, so all missed our mark. The highest step of one atom's removal didn't predict the measured activation energies of eight whole etches of Si and SiO₂, and missed our mark. Three of those, all by halogens or their atoms, had a stage for which no path to a stable product was found, and the other five were off by 0.8 eV on average (about 80%). These checks, and any counts of repeated searches, are from calculations in our DFT code, another code. The quickest 26 of 28 steps that were searched afresh in both codes had the same sort of outcome, though in one a search found only a part of the path. Their r²SCAN+rVV10 barriers and other energies differed by a mean 0.018 eV (under 2%), and by at most 0.05 eV but for two reaction energies (0.13 and 0.28 eV), whose searches probably found different products. The other 2 weren't compared. RPBE has no dispersion term, so can put a state that dispersion binds, as it does a large adsorbed molecule, far too high. The methods' agreement is therefore also counted without it."}], "members": [{"member": "F", "note": "Its own record lists a doubt.", "r²SCAN+rVV10": -1.97, "HSE06-D3(BJ)": -1.81, "rev-vdW-DF2": -2.05, "RPBE": -1.57, "ωB97M-V on a cluster": -2.0}, {"member": "Br", "note": "Its own record lists a doubt. A search for the etchant's first reaction there has a record of its own. It's to the lowest product found. The first search's product gives -1.12 eV in r²SCAN+rVV10.", "r²SCAN+rVV10": -1.42, "HSE06-D3(BJ)": -1.33, "rev-vdW-DF2": -1.57, "RPBE": -1.14}], "agreement": {"margin": 0.03, "all methods but RPBE and ωB97M-V on a cluster": {"on_each_member's_sign": {"agree": 2, "disagree": 0}, "on_each_pair's_order": {"agree": 1, "disagree": 0}}, "all methods": {"on_each_member's_sign": {"agree": 2, "disagree": 0}, "on_each_pair's_order": {"agree": 1, "disagree": 0}}, "HSE06-D3(BJ) against r²SCAN+rVV10": {"on_each_member's_sign": {"agree": 2, "disagree": 0}, "on_each_pair's_order": {"agree": 1, "disagree": 0}, "mean_difference": 0.125, "mean_absolute_difference_as_percent_of_the_mean_size": 7.4, "mean_absolute_difference_in_changes_between_members_as_percent_of_their_mean_size": 12.7}, "rev-vdW-DF2 against r²SCAN+rVV10": {"on_each_member's_sign": {"agree": 2, "disagree": 0}, "on_each_pair's_order": {"agree": 1, "disagree": 0}, "mean_difference": -0.115, "mean_absolute_difference_as_percent_of_the_mean_size": 6.8, "mean_absolute_difference_in_changes_between_members_as_percent_of_their_mean_size": 12.7}, "RPBE against r²SCAN+rVV10": {"on_each_member's_sign": {"agree": 2, "disagree": 0}, "on_each_pair's_order": {"agree": 1, "disagree": 0}, "mean_difference": 0.34, "mean_absolute_difference_as_percent_of_the_mean_size": 20.1, "mean_absolute_difference_in_changes_between_members_as_percent_of_their_mean_size": 21.8}}}]}